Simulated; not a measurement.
{"formula": "Li3TlTiS4", "space_group": "P-43m", "property": "point defect", "of": {"defect": "Li on Tl's site"}, "method": {"name": "r²SCAN+rVV10 supercell at one k-point, searched from several starting structures in PBEsol, corrected for its size, and set against HSE06's band edges", "program": "VASP 6.6.1, with our DFT code for the band edges and the permittivity, and pydefect 0.10.1 for the correction"}, "notes": ["Charges from +2 to −2 were calculated, in a supercell of 54 atoms whose images lie 10.5 Å apart. There, at one mean-value k-point, away from Γ, VASP relaxed 14 defect structures with PBEsol, and then, with r²SCAN+rVV10, the best at each charge that the defect held. A relaxation stops, often at its first step in the second functional, once it is predicted to gain under 4 meV more in the first or 8 meV in the second, and that gain is counted. One that runs out of steps may have up to 50 meV left. The size correction (after Kumagai and Oba) uses a static permittivity of 7.6.", "An electron that might trap itself beside it wasn't sought. Only the nearest neighbours are listed, so longer bonds may be left out.", "The remaining notes are on the crystal's structure and ground state.", "The gap in r²SCAN+rVV10 is typically 20 to 30% too narrow, by our tests."], "caution": "Some of these results are doubtful; see the notes after them.", "values": {"stable_charges": null, "transition_levels": null, "formation_energy_with_fermi_level_at_valence_band_top_eV": null, "formation_energy_with_fermi_level_in_mid_gap_eV": null}, "structure": {"cell": {"a": 6.075}, "sites": [["Li", "3c", 0, 0.5, 0.5], ["Tl", "1a", 0, 0, 0], ["Ti", "1b", 0.5, 0.5, 0.5], ["S", "4e", 0.2869, 0.2869, 0.2869]], "relaxed_in": "r²SCAN+rVV10", "starting_structure": "a calculated one, made by putting other elements into a structure from the Materials Project or the Crystallography Open Database and relaxing it with the learned potential PET-OMat"}, "ground_state": {"method": "r²SCAN+rVV10", "program": "our DFT code", "energy_above_hull_meV_per_atom": 75, "magnetic_order": "none"}, "notes_on_the_results": {"notes": ["The band edges are HSE06's, by our DFT code, 3.6 eV apart. Aligned by the mean electrostatic potential, HSE06's valence-band top lies 0.31 eV below r²SCAN+rVV10's, and its conduction-band bottom 0.39 eV above r²SCAN+rVV10's, whose gap is 2.91 eV with the supercell's settings. These values leave out spin–orbit coupling, which narrows the ground state's gap by 0.07 eV. Unless it is said below, a deep level stays put while those edges move, so its depth changes by that edge's shift.", "The defect's levels aren't settled, since at a charge of +2 the whole cell rearranged. Started from the same rearrangement, the perfect supercell gains nothing that matters in PBEsol, so the rearrangement is the defect's own, and reaches too far for this cell.", "The study goes on without counting those runs of the defect, so none of the numbers below is settled. That leaves no calculated state at a charge of +2, though one there may be stable. It may lie far lower, so any formation energy below may be far too high, and any charge beyond those that were calculated is a guess. As the Fermi level rises through the gap, the defect's charge goes from +1 to 0. (+1/0) lies 0.30 eV above the valence-band top and 3.31 eV below the conduction-band bottom: its hole traps itself on a pair of S that were 3.71 Å apart. That comes from the closed shell's own orbital, counted from the band edge, which avoids the self-interaction that spreads such a carrier. This level moves with that edge, so HSE06's shift is no part of its depth. This study doesn't try the perfect crystal, which may trap a hole as deeply by itself.", "At a charge of 0, it has 4 S at 2.73 to 2.82 Å, where Tl had 4 S at 3.02 Å. At a charge of +1 the defect has the trapped hole. It is shared by two S, which close from 3.71 to 3.57 Å and hold 50% and 25% of its orbital.", "Formation energy, not settled: 0.19 eV with the Fermi level in mid-gap (−0.11 eV at the valence-band top and 0.19 eV at the conduction-band bottom), under the conditions of growth that favour the defect most, with chemical potentials, counted from the elements at 0 K, of −1.74 eV for Li and −0.13 eV for Tl, in equilibrium with solid Li₂S from the Materials Project, solid Li₂TiS₃ from Alexandria and solid Tl₄TiS₄ from the Materials Project. Where the energy is below zero, the defect would form until it had moved the Fermi level. These energies put the crystal 75 meV per atom above its competing phases of other formulas, so it is taken as level with them, which narrows the chemical potentials' range or fixes them.", "At a charge of +1 the defect can capture an electron from the conduction-band bottom, which frees 3.31 eV. Its luminescence isn't settled, since its levels aren't, so these numbers are only for information. The atoms then move, by 5.1 amu^½ Å in mass-weighted distance, and give 0.53 eV to phonons, so the emission peaks at 2.77 eV. Of that relaxation, 0.14 eV is the correction for the cell's size, mostly for the ions' polarisation beyond it. The motion and its forces are only those within the cell. By the forces that set off that motion, the phonons' mean energy is 39 meV, and so the Huang–Rhys factor is 14. That makes the band 0.34 eV wide at half its height in the cold, and 0.43 eV at 300 K. The two states' parabolas cross 3.6 eV up, which is the classical barrier to capture without light. Any error in HSE06's gap passes into these energies.", "At a charge of +2 at least one starting structure didn't settle, or rearranged the whole cell, and is left out.", "These further numbers aren't settled. A state at a charge of +2 isn't counted, since the whole cell rearranged. If it is counted, then by r²SCAN+rVV10's own states, at +2 and 0, without the trapped one, (+2/0) lies 0.16 eV above the valence-band top."], "on_the_method": {"known_error": "This sort of defect wasn't checked systematically, but donors' levels deeper than 0.1 eV were 0.4 eV from measured ones on average, and anion vacancies' 0.6 eV; formation energies were 0.5 eV off for Schottky and Frenkel pairs, nearly all in halides, and a like calculation of neutral oxygen vacancies was 0.8 eV off."}}, "run_times": {"this_property": ["Our DFT code, r²SCAN single point, 2 runs (9 atoms): 7 s (256 k-points) and 8 s (54 k-points) on 4 vCPUs (AMD EPYC).", "Our DFT code, r²SCAN single point with band energies, 3 runs (9 atoms): from 8 s (54 k-points, bands at 19 k-points) to 8 s (5×5×5 k-mesh, bands at 4 k-points) on 4 vCPUs, summing to 24 s.", "Our DFT code, HSE06 single point with band energies, 2 runs (9 atoms, 54 k-points): 23 s (bands at 2 k-points) and 30 s (bands at 1 k-point) on 16 vCPUs (Intel Xeon).", "Our DFT code, r²SCAN DFPT Γ-point phonons, permittivity and Born charges with their ground state (9 atoms, 5×5×5 k-mesh, further k-points of its own for the field's response): 20 s on 16 vCPUs (Intel Xeon).", "pydefect, finite-size charge corrections, 16 runs: 2 to 4 s each on 4 vCPUs (AMD EPYC), summing to 42 s.", "Its runs, timed or not, include those on the perfect crystal, and any on an element, but not those behind its hull of competing phases."]}}